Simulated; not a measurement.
{"formula": "MnZn2", "space_group": "I4_1/amd", "property": "Bader charges", "method": {"name": "r²SCAN, with Bader's analysis of the density", "program": "our DFT code", "known_error": "In our tests on over 100 crystals, our DFT code's and VASP's mean charges of an element differed by 0.01 e in the median, and by about 0.3 e at most, in perchlorates, where our DFT code's match a calculation with all the electrons."}, "notes": ["A Bader charge is not an oxidation state: in a salt it's usually smaller, and in an alloy it also counts how the atoms share the space.", "Our own script averages the atoms' charges, and gives any maximum of the density on a bond between two like atoms of a non-metal or metalloid to those atoms.", "Electrons between the atoms, as in an electride, count as an atom's unless the density has a maximum there.", "The remaining notes are on the crystal's structure and ground state.", "r²SCAN can give a metal moments that are too large, or that the real one lacks, and can choose the wrong order.", "r²SCAN's large moments on Mn made several metals' volumes over 5% too large in our tests."], "caution": "The crystal's structure or ground state is in some doubt; see the notes after the results.", "structure": {"origin_choice": 2, "cell": {"a": 3.845, "c": 22.577}, "sites": [["Mn", "8e", 0, 0.25, 0.2939], ["Zn", "8e", 0, 0.25, 0.126], ["Zn", "8e", 0, 0.25, 0.7903]], "relaxed_in": "r²SCAN", "starting_structure": "a calculated one from the Alexandria database"}, "values": {"mean_charges_e": {"Mn": 0.37, "Zn": -0.19}, "mean_basin_volumes_Å3": {"Mn": 13.0, "Zn": 14.3}}, "ground_state": {"method": "r²SCAN", "program": "our DFT code", "energy_above_hull_meV_per_atom": 20, "magnetic_order": "antiferromagnetic"}, "notes_on_the_results": {"notes": ["The remaining notes are on the crystal's structure and ground state.", "Another structure of this formula, one built by analogy with a form of MnBe₂, in space group P6_3/mmc, lies 20 meV per atom below the crystal."]}, "run_times": {"this_property": ["Our DFT code, r²SCAN single point with Bader charges (12 atoms, 800 k-points, spin-polarised): 57 s on 16 vCPUs (AMD EPYC)."]}}